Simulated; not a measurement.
{"material": "amorphous Zr₅₆Ti₁₉Ta₁₅Al₁₀ oxide", "family": "amorphous high-κ oxides", "design": {"base": "Zr", "second": "Ti", "second_percent": 19, "third": "Ta", "third_percent": 15, "fourth": "Al", "fourth_percent": 10, "nitrogen": 0}, "nominal_atomic_percent": {"Al": 3.31, "O": 66.94, "Ta": 4.96, "Ti": 6.28, "Zr": 18.51}, "method": "One cell of this glass, which learned potentials quenched from the melt and DFT then relaxed. One cell's values scatter about the glass's. Springs kept the hot anions from pairing. So fast a quench leaves more disorder than a real glass has, and the composition may really crystallise or unmix. VASP then calculated the cells in r²SCAN+rVV10 at one k-point, without spin. A cell counts as relaxed if no force is over 0.15 eV/Å. A learned potential proposes how the ions follow a strain or a field, and directions in which it slides are pinned. That can leave one cell's modulus a fifth too high. The moduli are Voigt's averages, an upper bound. Neighbours are counted within 1.32 times the cation's usual distance to its three nearest anions, and their means are over the cations. The mean bond length averages each kind of bond's median. The formation energy is from the elements' crystals and molecules, whose runs had their own cutoff and k-meshes, with no correction. The electrons' responses are plain r²SCAN's. The spectrum is of independent electrons on a finer mesh, with the empty bands raised by HSE06's shift. Tauc's line is fitted where α is 30,000 to 200,000 per cm, and no gap is given where it ends well below the cells' lowest transitions. The index is at 633 nm, from ε∞ in a finite field, with that spectrum's dispersion.", "check_against_measurements": {"summary": "Against measurements on dense films and bulk glasses of oxides and oxynitrides, this method's mean error, and its root-mean-square error in a change, were: density 1% low and 5% (45 cases); Young's modulus 18% low and 21% (29 cases); index 1% high and 3% (34 cases); dielectric constant κ 3% low and 37% (76 cases); Tauc gap 13% low and 23% (31 cases, and 1 with no value). Over amorphous materials of all sorts, they were 1% high and 2% for 50 bond lengths, and 1% high and 13% for 53 coordination numbers. No formation energy or thermal conductivity was compared.", "properties": {"density": {"bar": "met", "least_change_taken_as_resolved": "12%"}, "Young's modulus": {"bar": "missed, with an error in a change of 21% (23% among films), against a bar of 11% and 64% for predicting no change", "least_change_taken_as_resolved": "26%"}, "refractive index": {"bar": "missed, with an error in a change of 4.1% among films, against a bar of 3.5% and 19% for predicting no change", "least_change_taken_as_resolved": "7%"}, "dielectric constant κ": {"bar": "missed, with an error in a change of 37% (45% among films), against a bar of 15% and 90% for predicting no change", "least_change_taken_as_resolved": "57%"}, "Tauc gap": {"bar": "missed, with an error in a change of 23%, against a bar of 9% and 39% for predicting no change", "least_change_taken_as_resolved": "26%"}, "mean bond length": {"bar": "missed, with an error in a change of 2.7% among films, against a bar of 2% and 22% for predicting no change", "least_change_taken_as_resolved": "4%"}, "mean coordination number": {"bar": "missed, with an error in a change of 13% (15% among films), against a bar of 10% and 69% for predicting no change", "least_change_taken_as_resolved": "17%"}}}, "known_limit": "In the comparison with measurements, five of nine films with much La or Zr had a calculated κ of 1.6 to 1.8 times the measured one, though two of LaLuO₃ had a third too little. So a rise in κ that comes from adding either may not be real.", "atoms_in_the_cell": {"Al": 3, "O": 65, "Ta": 5, "Ti": 6, "Zr": 18}, "density_g_per_cm3": 5.52, "youngs_modulus_gpa": 127.936, "mean_coordination": 5.906, "mean_bond_length_angstrom": 2.043, "formation_energy_ev_per_atom": -3.439, "static_dielectric_constant": 23.679, "refractive_index": 2.18, "tauc_gap_ev": 4.69, "bulk_modulus_gpa": 108.787, "shear_modulus_gpa": 49.055, "electronic_dielectric_constant": 4.571, "hse06_gap_between_levels_at_gamma_ev": 4.681, "failures": [], "structure_from_the_learned_potential": {"cubic_cell_side_angstrom": 10.632, "positions_angstrom": {"Al": [[6.067, 5.525, 7.89], [1.552, 8.908, 7.83], [7.61, 10.491, 5.598]], "O": [[9.027, 8.538, 9.849], [3.027, 7.913, 8.136], [9.201, 1.871, 8.304], [6.317, 9.272, 9.503], [2.394, 4.022, 4.314], [6.078, 0.619, 4.7], [7.037, 9.794, 1.3], [6.963, 1.182, 9.86], [8.477, 9.852, 7.162], [5.457, 7.253, 7.77], [8.567, 1.29, 5.24], [9.853, 3.031, 0.713], [3.52, 1.409, 5.574], [4.088, 10.559, 7.997], [7.665, 7.311, 2.8], [5.338, 5.364, 2.359], [1.674, 8.216, 6.006], [6.577, 3.769, 4.682], [9.009, 7.501, 5.584], [1.971, 2.174, 2.3], [6.245, 1.499, 7.185], [6.265, 9.506, 6.378], [9.744, 8.473, 1.871], [6.023, 6.954, 0.265], [9.921, 0.226, 10.503], [1.067, 1.582, 4.844], [6.206, 6.992, 5.417], [4.403, 1.307, 10.031], [4.869, 0.491, 1.786], [10.178, 5.514, 7.263], [5.032, 8.791, 2.924], [3.929, 2.796, 8.059], [10.157, 3.843, 3.37], [1.898, 1.968, 10.336], [1.546, 10.202, 1.357], [7.759, 6.455, 8.202], [9.458, 3.41, 5.987], [3.578, 6.578, 10.613], [3.823, 9.291, 5.622], [0.013, 4.718, 9.591], [4.521, 5.174, 6.802], [1.557, 9.838, 9.364], [0.034, 7.904, 7.774], [3.249, 4.293, 0.773], [6.974, 3.959, 7.741], [2.466, 5.061, 8.609], [0.801, 7.194, 10.189], [2.907, 10.602, 3.49], [2.409, 7.803, 2.42], [7.922, 4.492, 2.209], [5.557, 3.301, 0.649], [5.416, 4.835, 9.387], [8.954, 6.116, 0.425], [1.97, 5.789, 6.065], [9.92, 1.184, 2.801], [3.742, 6.635, 4.284], [1.48, 2.784, 7.49], [1.526, 10.598, 7.083], [4.064, 9.368, 0.261], [7.175, 1.62, 2.524], [0.034, 9.538, 4.323], [4.359, 2.689, 3.032], [0.212, 6.784, 4.174], [0.896, 5.38, 1.781], [7.921, 9.566, 4.085]], "Ta": [[10.04, 2.226, 4.329], [3.311, 9.378, 2.113], [9.384, 8.339, 3.749], [9.653, 4.61, 1.586], [4.812, 0.183, 6.291]], "Ti": [[2.827, 2.338, 3.996], [6.398, 0.097, 2.896], [0.259, 6.829, 6.174], [4.928, 5.294, 0.505], [2.955, 4.234, 7.198], [5.74, 10.564, 0.04]], "Zr": [[10.323, 3.469, 7.858], [5.716, 2.719, 9.038], [1.942, 5.926, 3.629], [9.702, 6.538, 9.069], [6.314, 3.439, 2.726], [0.344, 9.059, 0.185], [5.733, 7.01, 3.516], [8.51, 0.131, 9.002], [3.753, 7.181, 6.28], [7.422, 2.852, 6.13], [0.417, 1.416, 1.139], [1.814, 5.461, 10.488], [7.769, 7.864, 0.796], [2.522, 1.141, 8.565], [4.577, 7.988, 9.501], [3.649, 2.306, 1.054], [1.82, 10.138, 5.147], [7.416, 7.913, 6.821]]}}, "structure_relaxed_by_dft": {"cubic_cell_side_angstrom": 10.596, "positions_angstrom": {"Al": [[6.02, 5.513, 7.819], [1.518, 8.873, 7.8], [7.616, 10.43, 5.565]], "O": [[8.98, 8.509, 9.797], [2.969, 7.862, 8.114], [9.077, 1.879, 8.244], [6.342, 9.318, 9.439], [2.425, 3.982, 4.341], [6.089, 0.658, 4.719], [7.024, 9.774, 1.302], [6.949, 1.237, 9.911], [8.447, 9.815, 7.128], [5.417, 7.252, 7.718], [8.577, 1.259, 5.232], [9.746, 2.98, 0.697], [3.533, 1.401, 5.594], [4.091, 10.44, 8.015], [7.658, 7.285, 2.786], [5.347, 5.365, 2.343], [1.642, 8.17, 5.98], [6.567, 3.722, 4.678], [8.985, 7.477, 5.564], [1.963, 2.179, 2.301], [6.242, 1.439, 7.231], [6.248, 9.435, 6.292], [9.722, 8.441, 1.835], [5.989, 6.976, 0.236], [9.884, 0.233, 10.434], [1.082, 1.569, 4.843], [6.267, 6.893, 5.408], [4.392, 1.32, 9.994], [4.858, 0.514, 1.785], [10.113, 5.483, 7.256], [5.033, 8.791, 2.948], [3.926, 2.782, 8.011], [10.182, 3.838, 3.338], [1.891, 1.979, 10.301], [1.549, 10.178, 1.354], [7.699, 6.412, 8.192], [9.436, 3.401, 5.959], [3.572, 6.589, 10.525], [3.793, 9.246, 5.631], [10.581, 4.689, 9.616], [4.475, 5.155, 6.76], [1.571, 9.807, 9.335], [0.006, 7.874, 7.743], [3.25, 4.314, 0.786], [6.93, 3.948, 7.688], [2.415, 5.011, 8.532], [0.789, 7.172, 10.148], [2.912, 0.015, 3.497], [2.419, 7.791, 2.444], [7.934, 4.49, 2.251], [5.551, 3.322, 0.644], [5.383, 4.838, 9.333], [8.886, 6.094, 0.413], [1.917, 5.755, 6.0], [9.887, 1.164, 2.803], [3.737, 6.603, 4.272], [1.451, 2.732, 7.479], [1.52, 10.55, 7.059], [4.065, 9.35, 0.28], [7.168, 1.614, 2.509], [0.03, 9.499, 4.3], [4.364, 2.681, 3.024], [0.185, 6.753, 4.128], [0.902, 5.365, 1.759], [7.892, 9.536, 4.041]], "Ta": [[10.025, 2.231, 4.32], [3.311, 9.372, 2.117], [9.36, 8.279, 3.71], [9.639, 4.594, 1.543], [4.819, 0.164, 6.302]], "Ti": [[2.848, 2.296, 3.991], [6.413, 0.092, 2.917], [0.219, 6.8, 6.148], [4.928, 5.32, 0.485], [2.927, 4.175, 7.124], [5.724, 10.581, 0.064]], "Zr": [[10.264, 3.44, 7.858], [5.715, 2.74, 9.029], [1.94, 5.87, 3.623], [9.646, 6.507, 9.047], [6.312, 3.443, 2.718], [0.346, 9.038, 0.177], [5.726, 6.986, 3.535], [8.418, 0.112, 8.981], [3.682, 7.152, 6.261], [7.409, 2.796, 6.126], [0.398, 1.421, 1.139], [1.826, 5.455, 10.423], [7.739, 7.859, 0.786], [2.523, 1.121, 8.544], [4.551, 8.032, 9.424], [3.63, 2.327, 1.053], [1.8, 10.1, 5.128], [7.405, 7.879, 6.82]]}}, "run_times": ["melt and quench on the learned potential PET-MAD-S 1.6 (with VASP's single points, to correct its pressure), 6 runs (97 to 100 atoms): 5,892 to 11,928 s each on 4 vCPUs (AMD EPYC).", "r²SCAN+rVV10 relaxation in VASP, 6 runs (97 to 100 atoms): 282 to 2,543 s each on 16 vCPUs (AMD EPYC, Intel Xeon).", "r²SCAN response to a field in VASP, 4 runs (97 to 99 atoms): 919 to 2,209 s each on 16 vCPUs (AMD EPYC, Intel Xeon).", "r²SCAN+rVV10 force constants in VASP, 4 runs (97 to 99 atoms): 723 to 1,482 s each on 16 vCPUs (AMD EPYC).", "r²SCAN+rVV10 elastic constants in VASP, 6 runs (97 to 100 atoms): 777 to 1,385 s each on 16 vCPUs (AMD EPYC, Intel Xeon).", "HSE06 levels in VASP, 4 runs (97 to 99 atoms): 251 to 299 s each on 16 vCPUs (AMD EPYC).", "r²SCAN optical spectrum in VASP, 4 runs (97 to 99 atoms): 650 to 1,247 s each on 16 vCPUs (AMD EPYC)."]}